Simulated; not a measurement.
{"title": "First ligand exchange, on aminated monoclinic HfO₂(001), with 3.8 bridging NH₂ and 3.8 bridging OH per nm²: HfCl₄ binds at N–H and loses Cl as HCl", "sort": "first ligand exchange", "process": "Steps of this sort occur in a precursor's half-cycle of atomic layer deposition. These molecules and this surface are one of many combinations that were calculated for comparison, and need not be a working process.", "equation": "N–H* + HfCl₄ → N–HfCl₃* + HCl", "notation": "A star marks what is bound to the surface.", "surface": "aminated monoclinic HfO₂(001), with 3.8 bridging NH₂ and 3.8 bridging OH per nm²", "molecules": ["HfCl₄, hafnium tetrachloride", "HCl, hydrogen chloride"], "series": [{"series": "on several surfaces: HfCl₄ binds at X–H and loses Cl as HCl", "what_changes": "the surface", "here": "aminated monoclinic HfO₂(001), with 3.8 bridging NH₂ and 3.8 bridging OH per nm²"}, {"series": "on aminated monoclinic HfO₂(001), with 3.8 bridging NH₂ and 3.8 bridging OH per nm²: MCl₄ binds at N–H and loses Cl as HCl", "what_changes": "the central atom M", "here": "Hf"}, {"series": "on aminated monoclinic HfO₂(001), with 3.8 bridging NH₂ and 3.8 bridging OH per nm²: HfL₄ binds at N–H and loses L as HL", "what_changes": "the ligand L", "here": "Cl"}], "method": {"slab": "The slab was cut from the bulk crystal, with 4 trilayers, of which the lowest is held. NH₃ was split on it, at places that were sought with the learned potential PET-MAD and ranked in r²SCAN+rVV10. Its back has the same ending, which is held too. The cell has r²SCAN+rVV10's own lattice constants. For this record DFT relaxed all but the 40 held atoms of the slab's 128 (Hf₃₂N₈H₂₄O₆₄), in a periodic cell of 10.18 by 10.37 Å at 90° (1.06 nm²) that is 27.5 Å high.", "dft": "Plane-wave PAW DFT in our DFT code, with a cutoff of 540 eV (around which the plane waves fade out), the Γ point alone, Gaussian smearing of 0.01 eV and a dipole correction. Each gas is one molecule in a box, at the same cutoff. Structures were converged on r²SCAN+rVV10's own forces, to 0.03 eV/Å unless a doubt says otherwise, by our optimiser, in which a learned potential only chooses the next point. Each energy is then a single point with a search for lower electronic states, magnetic ones included. The values in HSE06-D3(BJ), rev-vdW-DF2, RPBE and ωB97M-V are such single points on r²SCAN+rVV10's structures, and not those methods' own minima or saddles. RPBE has no dispersion term, so can put a state that dispersion binds, as it does a large adsorbed molecule, far too high.", "search": "Paths were searched with the potential PET-MAD (PET-MAD-S 1.6, learned from r²SCAN without spin), with D3(BJ) added. From 2 choices of reacting atoms it relaxed 160 poses with the bonds half made, tried to climb from 23 of them to saddles, and drove the bonds from 20 other starts, and found 15 paths, repeats included. A second learned potential made 127 further searches for saddles and relaxed 200 poses of the adsorbed gas. 3 of the lowest paths were then tried in DFT. The record gives one that runs downhill from the gas if there is one, and otherwise the lowest, preferring those without side reactions. Each saddle has a negative curvature in DFT, and was followed down on both sides. A lower path, or another reaction altogether, may exist. Any barrier between the gas and the path's start wasn't searched for in DFT.", "zero_point_terms": "They are harmonic, from the vibrations of 13 atoms at and around the reacting bonds, with all the others held. Each is for r²SCAN+rVV10's own states, and needn't suit a method whose value is between others.", "warnings": "The optimiser's points go through the program's interface for dynamics, which can warn of a trajectory's energy whenever the search jumps to an unrelated structure. A real change of electronic state at a given structure shows against its single point, and is then listed as a doubt."}, "known_errors": ["This sort of step missed our check against measurements. Against 4 measured apparent activation energies, of silanes with silica's OH and of water with Al–CH₃, with zero-point terms added, r²SCAN+rVV10 was off by 0.27 eV on average (31% of their mean size), and too low in 2. On the same structures the error was 0.26 eV (30%) in HSE06-D3(BJ), 0.28 eV (33%) in rev-vdW-DF2, 0.48 eV (56%) in RPBE. Of 5 differences over 0.3 eV between those cases, r²SCAN+rVV10 had the right sign in 3, and was off by 0.45 eV (55%) on average. One reference was measured in supercritical CO₂, and one is our slope through two measured rates. No barrier of a metal precursor, or on a nitride, was checked. As a rough test of energies, one molecule's ligand exchanges in r²SCAN+rVV10 released this share of a whole cycle's measured heat, which includes the film's condensation: 72% for Al₂O₃.", "In 97 random steps of this kind, searched with one potential, a second search with twice the tries found a path more than 0.1 eV lower, or one with no barrier, in 16, where barriers averaged 0.9 eV. Three slower ones hadn't ended, and neither search can find a mechanism that wasn't among its routes.", "On our structures, mostly of non-metals, VASP's single points repeated 133 of r²SCAN+rVV10's barriers to 0.008 eV on average (1% of their mean size), and 159 reaction energies to 0.012 eV (1%). A finer k-mesh moved such values by under 0.01 eV on average (under 1%), and by 0.17 eV at most.", "Energies are electronic ones, extrapolated to no smearing, with no zero-point, thermal or entropy terms and no spin–orbit coupling. They hold for this slab and coverage, and the slab's size wasn't varied for this case."], "reacting_bonds": {"site_and_mechanism": "at an NH₂ bonded to two Hf, with that group's own hydrogen", "bonds_to_form": ["H126–Cl130", "Hf129–N117"], "bonds_to_break": ["N117–H126"], "bonds_free_to_break_or_stay": ["Hf129–Cl130"]}, "outcome": "One saddle was found on the path.", "values": [{"quantity": "barrier", "definition": "The energy of the saddle less that of the path's start.", "eV": {"r²SCAN+rVV10": 1.44, "HSE06-D3(BJ)": 1.47, "rev-vdW-DF2": 1.45, "RPBE": 1.8, "ωB97M-V": 1.54}, "agreement": "The slab's 4 methods with dispersion span 0.10 eV, or 7% of r²SCAN+rVV10's value.", "zero_point_term_to_add_eV": {"r²SCAN+rVV10": -0.15}}, {"quantity": "saddle's energy from the gas", "definition": "The energy of the saddle less that of the reactants apart. It's negative where the saddle lies below the gas's level.", "eV": {"r²SCAN+rVV10": -0.95, "HSE06-D3(BJ)": -1.18, "rev-vdW-DF2": -0.5, "RPBE": 1.49, "ωB97M-V": -1.06}, "agreement": "The slab's 4 methods with dispersion agree on the sign, and span 0.68 eV, or 72% of r²SCAN+rVV10's value. RPBE, without dispersion, has the opposite sign to r²SCAN+rVV10.", "zero_point_term_to_add_eV": {"r²SCAN+rVV10": -0.12}}, {"quantity": "reverse barrier", "definition": "The energy of the saddle less that of the path's end.", "eV": {"r²SCAN+rVV10": 0.48, "HSE06-D3(BJ)": 0.52, "rev-vdW-DF2": 0.49, "RPBE": 0.59, "ωB97M-V": 0.54}, "agreement": "The slab's 4 methods with dispersion span 0.06 eV, or 13% of r²SCAN+rVV10's value.", "zero_point_term_to_add_eV": {"r²SCAN+rVV10": -0.03}}, {"quantity": "adsorption energy", "definition": "The energy of the path's start less that of the reactants apart. It's negative where the gas binds, before it reacts. Only places near the reacting sites were searched.", "eV": {"r²SCAN+rVV10": -2.4, "HSE06-D3(BJ)": -2.65, "rev-vdW-DF2": -1.95, "RPBE": -0.31, "ωB97M-V": -2.6}, "agreement": "The slab's 4 methods with dispersion agree on the sign, and span 0.70 eV, or 29% of r²SCAN+rVV10's value. RPBE, without dispersion, has the same sign as r²SCAN+rVV10.", "zero_point_term_to_add_eV": {"r²SCAN+rVV10": 0.03}}, {"quantity": "reaction energy", "definition": "The energy of the products apart less that of the reactants apart. It's negative where the step releases energy. The surface after was relaxed from this path's end, and may not be in its lowest form.", "eV": {"r²SCAN+rVV10": -0.97, "HSE06-D3(BJ)": -1.26, "rev-vdW-DF2": -0.65, "RPBE": 0.6, "ωB97M-V": -1.18}, "agreement": "The slab's 4 methods with dispersion agree on the sign, and span 0.61 eV, or 63% of r²SCAN+rVV10's value. RPBE, without dispersion, has the opposite sign to r²SCAN+rVV10.", "zero_point_term_to_add_eV": {"r²SCAN+rVV10": -0.16}}, {"quantity": "reaction energy before anything leaves", "definition": "The energy of the path's end less that of the reactants apart.", "eV": {"r²SCAN+rVV10": -1.43, "HSE06-D3(BJ)": -1.7, "rev-vdW-DF2": -0.99, "RPBE": 0.9, "ωB97M-V": -1.61}, "agreement": "The slab's 4 methods with dispersion agree on the sign, and span 0.71 eV, or 50% of r²SCAN+rVV10's value. RPBE, without dispersion, has the opposite sign to r²SCAN+rVV10.", "zero_point_term_to_add_eV": {"r²SCAN+rVV10": -0.1}}, {"quantity": "desorption energy of what leaves", "definition": "The energy of the products apart less that of the path's end. It includes the surface's relaxation afterwards, and no barrier to it was searched for.", "eV": {"r²SCAN+rVV10": 0.46, "HSE06-D3(BJ)": 0.45, "rev-vdW-DF2": 0.35, "RPBE": -0.3, "ωB97M-V": 0.43}, "agreement": "The slab's 4 methods with dispersion agree on the sign, and span 0.11 eV, or 24% of r²SCAN+rVV10's value. RPBE, without dispersion, has the opposite sign to r²SCAN+rVV10.", "zero_point_term_to_add_eV": {"r²SCAN+rVV10": -0.06}}], "rate_constants": {"about": "log₁₀ of rates in s⁻¹ over one saddle at one site, by harmonic transition-state theory. Each takes its method's energies, and r²SCAN+rVV10's quantum vibrations of the atoms that the zero-point terms cover, with those under 50 cm⁻¹ raised to that. The spread is that of the methods with dispersion. It isn't the whole error, since tunnelling, other paths, anharmonic motion and the other atoms' entropy are left out. None is given where a barrier is too low for the theory, or from a molecule that the method binds by under 3kT. They haven't been checked against measurements, and aren't rates of growth or etching.", "tables": [{"of": "From the path's start over the saddle. The molecule can desorb instead, so this doesn't rank gases by how readily they react.", "rates": [{"celsius": 100, "log10_per_second": {"r²SCAN+rVV10": -4.9, "HSE06-D3(BJ)": -5.3, "rev-vdW-DF2": -5.0, "RPBE": -9.7, "ωB97M-V": -6.2}, "spread_in_decades": 1.3}, {"celsius": 200, "log10_per_second": {"r²SCAN+rVV10": -1.2, "HSE06-D3(BJ)": -1.5, "rev-vdW-DF2": -1.2, "RPBE": -5.0, "ωB97M-V": -2.2}, "spread_in_decades": 1.0}, {"celsius": 300, "log10_per_second": {"r²SCAN+rVV10": 1.2, "HSE06-D3(BJ)": 1.0, "rev-vdW-DF2": 1.2, "RPBE": -1.9, "ωB97M-V": 0.4}, "spread_in_decades": 0.8}, {"celsius": 400, "log10_per_second": {"r²SCAN+rVV10": 2.9, "HSE06-D3(BJ)": 2.7, "rev-vdW-DF2": 2.9, "RPBE": 0.3, "ωB97M-V": 2.2}, "spread_in_decades": 0.7}]}, {"of": "Backwards from the path's end over the saddle. The molecule can desorb instead, so this doesn't rank gases by how readily they react.", "rates": [{"celsius": 100, "log10_per_second": {"r²SCAN+rVV10": 6.2, "HSE06-D3(BJ)": 5.7, "rev-vdW-DF2": 6.1, "RPBE": null, "ωB97M-V": 5.4}, "spread_in_decades": 0.8}, {"celsius": 200, "log10_per_second": {"r²SCAN+rVV10": 7.5, "HSE06-D3(BJ)": 7.1, "rev-vdW-DF2": 7.4, "RPBE": null, "ωB97M-V": 6.9}, "spread_in_decades": 0.6}, {"celsius": 300, "log10_per_second": {"r²SCAN+rVV10": 8.3, "HSE06-D3(BJ)": 8.0, "rev-vdW-DF2": 8.3, "RPBE": null, "ωB97M-V": 7.8}, "spread_in_decades": 0.5}, {"celsius": 400, "log10_per_second": {"r²SCAN+rVV10": 8.9, "HSE06-D3(BJ)": 8.6, "rev-vdW-DF2": 8.9, "RPBE": null, "ωB97M-V": 8.5}, "spread_in_decades": 0.4}]}]}, "notes": ["A separate search over sites and conformers found no product of this equation alone that lies more than 0.05 eV below this path's.", "The first path began above the adsorbed complex, and had its top at -0.52 eV from the reactants apart in r²SCAN+rVV10. So the potential also drove the step's bonds from that complex, and DFT tried the lowest of those paths. This record gives the second path. The first's last energy is -0.23 eV."], "states": {"about": "All of these are r²SCAN+rVV10's, unless a key names another method. An atom's number is its place in the cell, and a bonded neighbour is any atom within about 1.3 times the sum of the covalent radii, which at a saddle can be a mere contact. Energies count from the surface before the step, with any arriving gas far away. An imaginary wavenumber is from DFT's curvature along a direction that the optimiser's model gave, so its size is a lower limit. Stiff vibrations are the harmonic ones above 1300 cm⁻¹, of the atoms around the reacting bonds alone. A slab's gap and edges are those of the whole thin slab at its k-points, surface states and underside included, so they aren't the material's own. Where a molecule has no bound empty level, its LUMO is a state of its box. The dipole is the whole cell's, and is positive where its positive end is on top.", "in_order": [{"state": "the surface before the step", "is": "a minimum", "lengths_Å": {"N117–H126": 1.01}, "stiff_vibrations_per_cm": [1563, 3124, 3500, 3581], "bonded_neighbours_Å": {"N117": "H121 1.01, H126 1.01, Hf101 2.20, Hf98 2.30", "H126": "N117 1.01"}, "bader_charges_e": {"N117": -1.33, "H126": 0.36}, "gap_eV": {"r²SCAN+rVV10": 4.27, "HSE06-D3(BJ)": 5.37}, "band_edges_from_the_vacuum_eV": {"r²SCAN+rVV10": {"highest_filled": -6.02, "lowest_empty": -1.75}, "HSE06-D3(BJ)": {"highest_filled": -6.7, "lowest_empty": -1.33}}, "dipole_e_Å": -0.01}, {"state": "the arriving gas", "is": "a molecule of HfCl₄", "lengths_Å": {"Hf129–Cl130": 2.3}, "bonded_neighbours_Å": {"Hf129": "Cl131 2.30, Cl130 2.30, Cl132 2.30, Cl133 2.30", "Cl130": "Hf129 2.30"}, "bader_charges_e": {"Hf129": 2.39, "Cl130": -0.6}, "homo_lumo_gap_eV": {"r²SCAN+rVV10": 5.88, "HSE06-D3(BJ)": 6.82}}, {"state": "the path's start", "is": "a minimum", "energy_eV": -2.4, "lengths_Å": {"H126–Cl130": 3.62, "Hf129–N117": 3.62, "N117–H126": 1.02, "Hf129–Cl130": 2.48}, "stiff_vibrations_per_cm": [1576, 3038, 3456, 3529], "bonded_neighbours_Å": {"N117": "H126 1.02, H121 1.02, Hf101 2.20, Hf98 2.27", "H126": "N117 1.02", "Hf129": "O114 2.05, Cl133 2.35, Cl131 2.36, Cl132 2.46, Cl130 2.48, N120 2.59", "Cl130": "Hf129 2.48, Hf101 2.89"}, "bader_charges_e": {"N117": -1.36, "H126": 0.37, "Hf129": 2.51, "Cl130": -0.69, "sum over the atoms from the gas": -0.13}, "gap_eV": {"r²SCAN+rVV10": 4.14, "HSE06-D3(BJ)": 5.22}, "dipole_e_Å": -0.88, "other_bonds_since_the_reactants": "Hf101–Cl130, Hf102–Cl132, O114–Hf129 and N120–Hf129 formed"}, {"state": "the saddle", "is": "a saddle", "energy_eV": -0.95, "lengths_Å": {"H126–Cl130": 1.39, "Hf129–N117": 2.08, "N117–H126": 1.66, "Hf129–Cl130": 3.62}, "angles_deg": {"N117–H126–Cl130": 159, "Hf129–Cl130–H126": 35, "H126–N117–Hf129": 88, "Cl130–Hf129–N117": 56}, "imaginary_wavenumber_per_cm": 194, "stiff_vibrations_per_cm": [1684, 2977, 3508], "bonded_neighbours_Å": {"N117": "H121 1.02, Hf129 2.08, Hf101 2.19, Hf98 2.52", "H126": "Cl130 1.39", "Hf129": "N117 2.08, O114 2.10, O106 2.30, Cl131 2.34, Cl133 2.43, Cl132 2.49", "Cl130": "H126 1.39, Hf101 3.00"}, "bader_charges_e": {"N117": -1.56, "H126": 0.37, "Hf129": 2.54, "Cl130": -0.46}, "gap_eV": {"r²SCAN+rVV10": 4.13, "HSE06-D3(BJ)": 5.22}, "dipole_e_Å": -0.88, "other_bonds_since_the_reactants": "Hf101–Cl130, Hf102–Cl132, O106–Hf129 and O114–Hf129 formed"}, {"state": "the path's end", "is": "a minimum", "energy_eV": -1.43, "lengths_Å": {"H126–Cl130": 1.32, "Hf129–N117": 2.05, "N117–H126": 3.49, "Hf129–Cl130": 3.97}, "stiff_vibrations_per_cm": [2401, 2947, 3528], "bonded_neighbours_Å": {"N117": "H121 1.01, Hf129 2.05, Hf101 2.16, Hf98 2.31", "H126": "Cl130 1.32", "Hf129": "N117 2.05, O114 2.08, O106 2.28, Cl131 2.40, Cl133 2.42, Cl132 2.50", "Cl130": "H126 1.32"}, "bader_charges_e": {"N117": -1.57, "H126": 0.36, "Hf129": 2.55, "Cl130": -0.4}, "gap_eV": {"r²SCAN+rVV10": 4.16, "HSE06-D3(BJ)": 5.25}, "dipole_e_Å": -0.71, "other_bonds_since_the_reactants": "Hf102–Cl132, O106–Hf129 and O114–Hf129 formed"}, {"state": "the surface after the step", "is": "a minimum", "lengths_Å": {"Hf129–N117": 2.06}, "stiff_vibrations_per_cm": [2835, 3524], "bonded_neighbours_Å": {"N117": "H121 1.02, Hf129 2.06, Hf101 2.16, Hf98 2.27", "Hf129": "N117 2.06, O114 2.10, O106 2.35, Cl131 2.35, Cl133 2.40, Cl132 2.51"}, "bader_charges_e": {"N117": -1.56, "Hf129": 2.54}, "gap_eV": {"r²SCAN+rVV10": 4.17, "HSE06-D3(BJ)": 5.26}, "band_edges_from_the_vacuum_eV": {"r²SCAN+rVV10": {"highest_filled": -7.36, "lowest_empty": -3.19}, "HSE06-D3(BJ)": {"highest_filled": -8.07, "lowest_empty": -2.8}}, "dipole_e_Å": -0.82, "other_bonds_since_the_reactants": "Hf102–Cl132, O106–Hf129 and O114–Hf129 formed"}, {"state": "the leaving gas", "is": "a molecule of HCl", "lengths_Å": {"H126–Cl130": 1.28}, "stiff_vibrations_per_cm": [2970], "bonded_neighbours_Å": {"H126": "Cl130 1.28", "Cl130": "H126 1.28"}, "bader_charges_e": {"H126": 0.29, "Cl130": -0.29}, "homo_lumo_gap_eV": {"r²SCAN+rVV10": 7.77, "HSE06-D3(BJ)": 8.29}}]}, "structures": {"about": "Positions in Å of the reacting groups and the atoms that hold them, with the vacuum along +z. The slab is periodic in its plane, so two bonded atoms may be printed a cell apart. The minima and saddles are r²SCAN+rVV10's.", "the path's start": "Hf98 6.78 7.92 15.97; Hf101 8.88 10.58 16.29; Hf102 3.75 10.60 16.29; O106 5.60 9.56 16.65; O114 7.30 11.57 17.20; N117 8.07 8.95 17.53; N120 7.98 14.07 17.64; H121 7.60 9.11 18.41; H126 8.80 8.28 17.77; Hf129 7.35 12.08 19.18; Cl130 9.77 11.61 18.84; Cl131 7.38 13.85 20.74; Cl132 4.91 11.94 18.88; Cl133 7.24 10.19 20.58", "the saddle": "Hf98 6.80 7.87 15.99; Hf101 8.89 10.57 16.25; Hf102 3.62 10.66 16.33; O106 5.61 9.64 16.59; O114 7.30 11.52 17.24; N117 8.14 9.13 17.71; N120 8.08 14.13 17.52; H121 8.54 8.26 18.04; H126 9.17 10.05 18.63; Hf129 6.56 10.13 18.63; Cl130 10.03 11.08 18.98; Cl131 7.22 10.69 20.80; Cl132 4.48 11.50 18.78; Cl133 5.53 7.98 19.11", "the path's end": "Hf98 6.82 7.87 15.98; Hf101 8.87 10.54 16.25; Hf102 3.62 10.66 16.34; O106 5.59 9.64 16.60; O114 7.32 11.53 17.24; N117 8.02 9.05 17.56; N120 8.08 14.13 17.52; H121 8.56 8.33 18.03; H126 9.19 11.45 19.81; Hf129 6.60 10.12 18.59; Cl130 10.23 11.67 19.03; Cl131 7.51 10.80 20.70; Cl132 4.54 11.51 18.80; Cl133 5.53 8.07 19.30"}, "run_times": ["search for the step's paths with the learned potential PET-MAD and D3(BJ) (133 atoms): 2,827 s on 16 vCPUs (AMD EPYC).", "first guesses at the step's saddles with the learned potential PET-MAD and D3(BJ) (133 atoms): 696 s on 16 vCPUs (AMD EPYC).", "searches for saddles and their ends with a learned potential, and not DFT, 3 runs (133 atoms): 8 to 232 s each on one shared H100.", "turning groups about their bonds, with no energies: 3 s on 4 vCPUs (AMD EPYC).", "relaxations with a learned potential, and not DFT, 2 runs (131 to 133 atoms): 42 to 47 s each on one shared H100.", "checks of the proposed structures with the learned potential PET-MAD and D3(BJ), 2 runs (133 atoms): 34 to 385 s each on 8 vCPUs (AMD EPYC, Intel Xeon).", "r²SCAN+rVV10 relaxation in our DFT code, with the learned potential PET-MAD choosing the steps, 8 runs (128 to 133 atoms): 64 to 683 s each on 16 vCPUs (AMD EPYC, AMD EPYC 9755, Intel Xeon).", "r²SCAN+rVV10 single point in our DFT code, with a search for lower electronic states, 14 runs (128 to 133 atoms): 115 to 211 s each on 16 vCPUs (AMD EPYC, AMD EPYC 9755, Intel Xeon).", "r²SCAN+rVV10 relaxation of a molecule in our DFT code, with the learned potential PET-MAD choosing the steps, 3 runs (2 to 5 atoms): 17 to 27 s each on 8 vCPUs (AMD EPYC, AMD EPYC 9755, Intel Xeon).", "r²SCAN+rVV10 single point of a molecule in our DFT code, with a search for lower electronic states, 3 runs (2 to 5 atoms): 24 to 31 s each on 8 vCPUs (AMD EPYC, AMD EPYC 9755).", "r²SCAN+rVV10 search for saddles and their ends in our DFT code, with the learned potential PET-MAD choosing the steps, 2 runs (133 atoms): 581 to 960 s each on 16 vCPUs (AMD EPYC, AMD EPYC 9755).", "search for the lowest product with the learned potential PET-MAD and D3(BJ) (133 atoms): 648 s on 16 vCPUs (AMD EPYC).", "relaxations with the learned potential PET-MAD and D3(BJ) (131 atoms): 94 s on 16 vCPUs (Intel Xeon).", "rev-vdW-DF2 single point in our DFT code, with a search for lower electronic states, 2 runs (128 to 131 atoms): 71 to 78 s each on 16 vCPUs (AMD EPYC).", "RPBE single point in our DFT code, with a search for lower electronic states, 2 runs (128 to 131 atoms): 48 to 65 s each on 16 vCPUs (AMD EPYC).", "HSE06-D3(BJ) single point in our DFT code, with a search for lower electronic states, 2 runs (128 to 131 atoms): 22 to 26 s each on one H200.", "ωB97M-V single point in our DFT code, with a search for lower electronic states, 2 runs (128 to 131 atoms): 44 s each on one H200.", "rev-vdW-DF2 single point of a molecule in our DFT code, with a search for lower electronic states, 3 runs (2 to 5 atoms): 18 to 22 s each on 8 vCPUs (AMD EPYC, AMD EPYC 9755).", "RPBE single point of a molecule in our DFT code, with a search for lower electronic states, 3 runs (2 to 5 atoms): 8 to 12 s each on 8 vCPUs (AMD EPYC, AMD EPYC 9755).", "HSE06-D3(BJ) single point of a molecule in our DFT code, with a search for lower electronic states, 3 runs (2 to 5 atoms): 18 to 24 s each on 8 vCPUs (AMD EPYC, AMD EPYC 9755).", "ωB97M-V single point of a molecule in our DFT code, with a search for lower electronic states, 3 runs (2 to 5 atoms): 49 to 125 s each on 8 vCPUs (AMD EPYC, AMD EPYC 9755, Intel Xeon).", "rev-vdW-DF2 single points on 4 structures in our DFT code, with a search for lower electronic states, 2 runs (133 atoms): 319 to 405 s each on 16 vCPUs (AMD EPYC, AMD EPYC 9755).", "RPBE single points on 4 structures in our DFT code, with a search for lower electronic states, 2 runs (133 atoms): 282 to 388 s each on 16 vCPUs (AMD EPYC, AMD EPYC 9755).", "HSE06-D3(BJ) single points on 4 structures in our DFT code, with a search for lower electronic states (133 atoms): 86 s on one H200.", "ωB97M-V single points on 4 structures in our DFT code, with a search for lower electronic states (133 atoms): 186 s on one H200.", "r²SCAN+rVV10 force constants by finite differences in our DFT code, 9 runs (128 to 133 atoms): 565 to 1,716 s each on 16 vCPUs (AMD EPYC, AMD EPYC 9755, Intel Xeon).", "r²SCAN+rVV10 force constants by finite differences in our DFT code, 3 runs (2 to 5 atoms): 40 to 82 s each on 8 vCPUs (AMD EPYC, AMD EPYC 9755).", "search for paths from the adsorbed complex with the learned potential PET-MAD and D3(BJ) (133 atoms): 2,088 s on 8 vCPUs (AMD EPYC 9755).", "r²SCAN+rVV10 search for a saddle in our DFT code, with the learned potential PET-MAD choosing the steps (133 atoms): 200 s on 16 vCPUs (AMD EPYC 9755).", "HSE06-D3(BJ) single points on 4 structures in our DFT code, with a search for lower electronic states (133 atoms): 3,242 s on 16 vCPUs (AMD EPYC 9755).", "ωB97M-V single points on 4 structures in our DFT code, with a search for lower electronic states (133 atoms): 14,729 s on 16 vCPUs (AMD EPYC 9755)."]}